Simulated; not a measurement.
{"formula": "Sc3Zn3C", "space_group": "Fd-3m", "property": "relaxed structure and formation energy", "method": {"name": "r²SCAN", "program": "dft", "known_error": "On alloys and other crystals with few anions or none in our tests, it missed measured formation enthalpies by 0.05 eV per atom and volumes by 1.5% on average. Its competing phases and elements may have used any of our builds. Put on one zero, their energies agreed within 0.13 meV per atom in nine of ten, but about one magnetic run in fifty ended in another state."}, "notes": ["A learned potential took the relaxation's first steps, and DFT finished it. No distortion of lower symmetry was looked for, except any that an order of spins or orbitals brings, so the crystal may be unstable against one.", "The hull is built from a list of measured and predicted phases of these elements, in the same method. Most of those were relaxed by a learned potential and then loosely by DFT, which in a few left the potential's cell as it was.", "In our tests the cohesive energies of 22 transition metals missed by 0.4 eV per atom on average, and a compound carries its elements' errors in proportion.", "The states at the Fermi level are averaged over about 0.1 eV.", "A label such as Zn1 counts that element's sites, in the structure's order.", "The formation energy is relative to hcp Sc (ferromagnetic in r²SCAN, unlike the real metal; the moments lower that metal by about 40 meV per Sc atom), hcp Zn and graphite.", "Our list of phases has no other structure of this formula, so none was compared."], "values": {"formation_energy_eV_per_atom": -0.561, "energy_above_hull_meV_per_atom": 0, "cohesive_energy_eV_per_atom": 4.01, "band_gap_eV": 0.0, "states_at_fermi_level_per_eV_per_atom": 0.45, "unenhanced_sommerfeld_coefficient_mJ_per_K2_per_mol_of_atoms": 1.07, "density_g_per_cm3": 5.11, "volume_Å3_per_atom": 15.92, "magnetic_order": "none", "dimensions_of_bonding": 3, "is_polar": false, "nearest_neighbours_Å": {"Sc–C": 2.3, "Zn–Zn": 2.59}, "neighbours": {"Sc": "2 C at 2.30 Å (137° apart), 6 Zn (2 at 2.95 and 4 at 3.06 Å) and 8 Sc (4 at 3.18 and 4 at 3.34 Å)", "Zn1": "6 Zn at 2.59 Å and 6 Sc at 3.06 Å [icosahedron]", "Zn2": "6 Zn (3 at 2.59 and 3 at 2.70 Å) and 6 Sc (3 at 2.95 and 3 at 3.06 Å) [icosahedron]", "C": "6 Sc at 2.30 Å [CSc₆ octahedron]"}, "lowest_mixture_of_other_formulas": [{"formula": "ScZn2", "space_group": "P6/mmm", "share_of_atoms": 0.612, "formation_energy_eV_per_atom": -0.407, "structure_is_by_analogy": true}, {"formula": "Sc4C3", "space_group": "I-43d", "share_of_atoms": 0.286, "formation_energy_eV_per_atom": -0.641, "structure_is_from": "the Materials Project"}, {"formula": "Sc3ZnC", "space_group": "Imma", "share_of_atoms": 0.102, "formation_energy_eV_per_atom": -0.528, "structure_is_from": "OQMD"}], "energy_above_that_mixture_meV_per_atom": -75}, "structure": {"origin_choice": 2, "cell": {"a": 12.126}, "sites": [["Sc", "48f", 0.4302, 0.125, 0.125], ["Zn", "16c", 0, 0, 0], ["Zn", "32e", 0.2036, 0.2036, 0.2036], ["C", "16d", 0.5, 0.5, 0.5]], "relaxed_in": "r²SCAN", "before_relaxation": {"source": "a calculated one from the Alexandria database", "space_group": "Fd-3m", "origin_choice": 2, "cell": {"a": 12.215}, "sites": [["Sc", "48f", 0.4315, 0.125, 0.125], ["Zn", "16c", 0, 0, 0], ["Zn", "32e", 0.2048, 0.2048, 0.2048], ["C", "16d", 0.5, 0.5, 0.5]]}}, "notes_on_the_results": {"notes": ["The relaxed crystal is itself among the listed phases, one from Alexandria.", "No lower state came from starting with parallel or opposed spins."]}, "run_times": {"relaxation_and_ground_state": ["The learned potential PET-MAD, first guess at the structure, which DFT may not use (28 atoms): 12 s on 4 vCPUs (AMD EPYC).", "r²SCAN single point, 6 runs (28 atoms): from 16 s (4×4×4 k-mesh, light settings) to 76 s (4×4×4 k-mesh, spin-polarised, light settings) on 4 vCPUs (Intel Xeon), summing to 4.3 min.", "r²SCAN single point, 6 runs: from 9 s to 33 s (both of those: 28 atoms, 4×4×4 k-mesh, spin-polarised, light settings) on 16 vCPUs, summing to 1.8 min.", "r²SCAN relaxation (28 atoms, 5×5×5 k-mesh, 4 steps): 11 s on 16 vCPUs (AMD EPYC).", "r²SCAN single point with band energies (28 atoms, 5×5×5 k-mesh, bands at 29 k-points): 10 s on 16 vCPUs (AMD EPYC).", "Together these used 53 vCPU-minutes."]}}